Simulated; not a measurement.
{"formula": "K2AcScTe4", "space_group": "P2/m", "property": "effective masses", "method": {"name": "r²SCAN+rVV10 without spin–orbit coupling or phonons, as the bare bands' conductivity masses, averaged over each edge's carriers at 300 K", "program": "The DFT code and BoltzTraP2 26.3.1", "known_error": "In our tests against HSE06 with spin–orbit coupling, r²SCAN's mean masses were 8% off for the electrons of 12 semiconductors and 13% off for the holes of nine, which were mostly too light."}, "notes": ["A carrier's mass is the harmonic mean over directions.", "The distance to the next band is the least at one k-point, among the states within 0.1 eV of the edge.", "Spin–orbit coupling on its heavy atoms can change the masses markedly.", "The remaining notes are on the crystal's structure and ground state.", "The gap in r²SCAN+rVV10 is typically 20 to 30% too narrow, by our tests.", "With spin–orbit coupling a gap in r²SCAN+rVV10 is usually too narrow, so it needn't be nearer the real one than the gap without."], "structure": {"cell": {"a": 7.932, "b": 4.551, "c": 8.522, "beta": 107.83}, "sites": [["K", "1a", 0, 0, 0], ["K", "1e", 0.5, 0.5, 0], ["Sc", "1f", 0, 0.5, 0.5], ["Ac", "1g", 0.5, 0, 0.5], ["Te", "2m", 0.2106, 0, 0.7055], ["Te", "2n", 0.2322, 0.5, 0.2806]], "relaxed_in": "r²SCAN+rVV10", "starting_structure": "a calculated one from the Alexandria database"}, "values": {"electron_mass_mₑ": 0.77, "electron_masses_by_direction_mₑ": {"along b": 0.48, "normal to the bc plane": 0.85, "along c": 1.6}, "electron_density_of_states_mass_mₑ": 1.3, "effective_density_of_conduction_states_at_300_K_per_cm3": 3.7e+19, "conduction_bottom_at": "Γ", "distance_to_the_next_conduction_band_eV": 0.08, "hole_mass_mₑ": 0.6, "hole_masses_by_direction_mₑ": {"at 2° from a": 0.34, "along b": 0.61, "at 2° from the normal to the ab plane": 2.3}, "hole_density_of_states_mass_mₑ": 0.8, "effective_density_of_valence_states_at_300_K_per_cm3": 1.8e+19, "valence_top_at": "Γ", "distance_to_the_next_valence_band_eV": 0.0}, "ground_state": {"method": "r²SCAN+rVV10", "program": "dft", "energy_above_hull_meV_per_atom": 48, "magnetic_order": "none"}, "run_times": {"this_property": ["r²SCAN+rVV10 single point with band energies, 5 runs (8 atoms, 32 k-points): from 14 s (bands at 63 k-points) to 38 s (bands at 320 k-points) on 16 vCPUs, summing to 2.2 min.", "r²SCAN+rVV10 single point with band energies (8 atoms, 32 k-points, bands at 48 k-points): 35 s on 4 vCPUs (Intel Xeon).", "BoltzTraP2, band interpolation and Boltzmann transport (8 atoms, 5 bands, 628 irreducible k-points): 33 s on 4 vCPUs (AMD EPYC).", "Together these used 40 vCPU-minutes."]}}